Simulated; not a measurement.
{"formula": "Zr4CuZn", "space_group": "P4/mcc", "property": "plasma frequency and Fermi velocity", "method": {"name": "r²SCAN", "program": "The DFT code and BoltzTraP2 26.3.1", "known_error": "In our tests on 28 metals, its plasma frequencies missed the measured ones by 13% in the median and were mostly too high, most of all in the magnets Fe and FeSn, at 1.7 and 2.6 times the measured."}, "notes": ["BoltzTraP2 interpolated the bands from 594 irreducible k-points. The sums over the Fermi surface are at 300 K, without spin–orbit coupling. The plasma frequency is Drude's, unscreened. All electrons are taken to have one mean free path λ, which isn't calculated. Correlations that make electrons heavier are left out."], "values": {"plasma_frequency_eV": 2.62, "rms_fermi_velocity_1e5_m_per_s": 2.15, "resistivity_times_mean_free_path_1e-16_ohm_m2": 17.0, "lowest_plasma_frequency_eV": 2.41, "highest_plasma_frequency_eV": 2.72, "resistivity_times_mean_free_path_along_best_axis_1e-16_ohm_m2": 15.9, "resistivity_times_mean_free_path_along_worst_axis_1e-16_ohm_m2": 19.8}, "structure": {"cell": {"a": 6.896, "c": 4.919}, "sites": [["Zr", "8m", 0.1518, 0.3419, 0], ["Cu", "2a", 0, 0, 0.25], ["Zn", "2c", 0.5, 0.5, 0.25]], "relaxed_in": "r²SCAN", "starting_structure": "a calculated one from the Alexandria database"}, "ground_state": {"method": "r²SCAN", "program": "dft", "energy_above_hull_meV_per_atom": 21, "magnetic_order": "none"}, "notes_on_the_results": {"notes": ["The plasma frequency is 2.72 eV in the ab plane and 2.41 along c, with a root mean square of 2.62. On their own k-mesh, these sums have 1.11 states per eV and atom at the Fermi level.", "The resistivity times λ is 15.9 × 10⁻¹⁶ Ω m² in the ab plane and 19.8 along c, with a harmonic mean of 17.0.", "The remaining notes are on the crystal's structure and ground state.", "Another structure of this formula, one from OQMD in space group P4/mmm, lies 10 meV per atom below the crystal."]}, "run_times": {"this_property": ["r²SCAN single point with band energies (12 atoms, 180 k-points, bands at 42 k-points): 14 s on 4 vCPUs (AMD EPYC).", "r²SCAN single point with band energies, 6 runs (12 atoms, 180 k-points): from 6 s (bands at 100 k-points) to 31 s (bands at 320 k-points) on 16 vCPUs, summing to 2.4 min.", "BoltzTraP2, band interpolation and Boltzmann transport, 4 runs (12 atoms, 10 bands): from 5 s (42 irreducible k-points) to 7 s (594 irreducible k-points) on 4 vCPUs (AMD EPYC), summing to 22 s.", "Together these used 41 vCPU-minutes."]}}